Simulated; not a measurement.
{"series": "Knocking Cl, kicked with any ligands of its own, off hydroxylated α-Al₂O₃(0001), with 15.3 bridging OH per nm², along the normal, after a modification (1 in the cell, or 0.7 per nm²)", "what_changes": "the modifier, and with it the site", "about": "These values are gathered from the members' own records, and the series may have further members that aren't given here. A pair of members is compared in the methods that have both. The methods disagree on it if two put it in opposite orders, each by more than any stated margin, and it's otherwise too close to tell if one is within that margin. Signs are counted likewise. A percentage is null where the mean size is within the margin. Agreement between methods doesn't show that they're right.", "quantities": [{"quantity": "the least kick that takes it off, in eV", "methods_and_checks": ["Molecular dynamics in r²SCAN in VASP, on few k-points, with each threshold found to within 3%. Where surfaces are compared, each has one site, chosen for its few bonds to the host, and beside a foreign atom if any is. It needn't be the easiest site. A group's atoms all get the same velocity, and the threshold for a recoil of just one of them could be quite different. A sample was searched again in other functionals. Three thresholds in r²SCAN were checked against electron-beam damage. A threshold's largest part is the energy to free an atom, which was checked by 24 elements' cohesive energies, without zero-point or spin–orbit terms. In r²SCAN those are a mean of 0.36 eV (6%) off, and the differences between elements 0.51 eV (25%), of which 94% have the right sign. The three thresholds meet the marks that were set beforehand, and those differences miss theirs, of 20%. Neither check has a surface of this sort, so it's unchecked."], "members": [{"member": "OH replaced by Cl: Cl from atom 149, with 1 bond to Al", "note": "Its own record lists doubts.", "r²SCAN": 6.25}, {"member": "added HCl: Cl from atom 155, with 0 bonds to the rest", "note": "Its own record lists doubts.", "r²SCAN": 5.81}]}, {"quantity": "the frozen removal energy, in eV", "methods_and_checks": ["In VASP, on few k-points. The energy to take the kicked atoms far away with every atom frozen, theirs and the slab's, as single points on the r²SCAN structure. The slab and the free atoms are each neutral, and each the lowest that a few starting spins led to. The other methods start from r²SCAN's electronic states, and only rVV10 has long-range dispersion. Nothing relaxes, so it's more than a desorption energy. It can't be measured."], "members": [{"member": "OH replaced by Cl: Cl from atom 149, with 1 bond to Al", "note": "Its own record lists doubts.", "r²SCAN": 5.3, "r²SCAN+rVV10": 5.44, "PBEsol": 5.43, "RPBE": 4.67, "HSE06": 5.17}, {"member": "added HCl: Cl from atom 155, with 0 bonds to the rest", "note": "Its own record lists doubts.", "r²SCAN": 5.52, "r²SCAN+rVV10": 5.57, "PBEsol": 5.69, "RPBE": 5.24, "HSE06": 5.53}], "agreement": {"margin": 0.1, "all methods": {"on_each_member's_sign": {"agree": 2, "disagree": 0}, "on_each_pair's_order": {"agree": 1, "disagree": 0}}, "r²SCAN+rVV10 against r²SCAN": {"on_each_member's_sign": {"agree": 2, "disagree": 0}, "on_each_pair's_order": {"agree": 1, "disagree": 0}, "mean_difference": 0.095, "mean_absolute_difference_as_percent_of_the_mean_size": 1.8, "mean_absolute_difference_in_changes_between_members_as_percent_of_their_mean_size": 40.9}, "PBEsol against r²SCAN": {"on_each_member's_sign": {"agree": 2, "disagree": 0}, "on_each_pair's_order": {"agree": 1, "disagree": 0}, "mean_difference": 0.15, "mean_absolute_difference_as_percent_of_the_mean_size": 2.8, "mean_absolute_difference_in_changes_between_members_as_percent_of_their_mean_size": 18.2}, "RPBE against r²SCAN": {"on_each_member's_sign": {"agree": 2, "disagree": 0}, "on_each_pair's_order": {"agree": 1, "disagree": 0}, "mean_difference": -0.455, "mean_absolute_difference_as_percent_of_the_mean_size": 8.4, "mean_absolute_difference_in_changes_between_members_as_percent_of_their_mean_size": 159.1}, "HSE06 against r²SCAN": {"on_each_member's_sign": {"agree": 2, "disagree": 0}, "on_each_pair's_order": {"agree": 1, "disagree": 0}, "mean_difference": -0.06, "mean_absolute_difference_as_percent_of_the_mean_size": 1.3, "mean_absolute_difference_in_changes_between_members_as_percent_of_their_mean_size": 63.6}}}]}